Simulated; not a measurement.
{"series": "ZrO2 with 4 Ge on cation sites, in a cell of 32 formula units, stress-free", "what_changes": "the dopants' arrangement", "about": "These values are gathered from the members' own records, and the series may have further members that aren't given here. A pair of members is compared in the methods that have both. The methods disagree on it if two put it in opposite orders, each by more than any stated margin, and it's otherwise too close to tell if one is within that margin. Signs are counted likewise. A percentage is null where the mean size is within the margin. Agreement between methods doesn't show that they're right.", "quantities": [{"quantity": "the monoclinic (P2₁/c) phase's energy over the polar phase's, in meV per formula unit", "methods_and_checks": ["DFT, from structures that the learned potential PET-MAD proposed. Each semilocal functional has its own relaxations, and any other method is a single point on those of r²SCAN+rVV10. The nearest checks against measurements follow, for r²SCAN+rVV10. The tetragonal phase's energy over the monoclinic's at 0 K, against the heats of that change in hot HfO2 and ZrO2: 28% too high on 2 values (mark 30%); the change is 98% off. This missed our marks. Whether the dopants with which one lab found a high remanent polarisation (Y, La, Sr, Ba, Nd, Sm and Er) favour polar over monoclinic HfO2, at 6.25%, more than those with a low one (Al, Ga, In, Mg, Co and Ni): 42 of 42 pairs go the right way. This met our marks. The order within either group wasn't tested. Which way HfO2's phases move with more Y, Sr, Ba, Mg or Ce, against experiment: 5 of 6 go the right way. This met our marks. The wrong one is Mg's."], "members": [{"member": "in quasi-random arrangement 1", "note": "No value, as the polar phase relaxed to a structure nearer to the tetragonal phase."}, {"member": "in quasi-random arrangement 2", "note": "No value, as the polar phase relaxed to a structure nearer to the tetragonal phase."}, {"member": "in quasi-random arrangement 3", "note": "No value, as the polar phase relaxed to a structure nearer to the tetragonal phase."}, {"member": "clustered on neighbouring sites", "note": "Its own record lists a doubt. The cell that is listed as the monoclinic phase is strongly distorted, and lies 26% of the way to the tetragonal phase.", "r²SCAN": -18.6, "PBEsol": -22.3, "LDA": -11.9, "HSE06": -30.1}, {"member": "filling adjacent cation planes in turn, normal to the polar phase's a axis", "r²SCAN+rVV10": -16.8, "r²SCAN": -30.4, "PBEsol": -33.9, "LDA": -22.1, "HSE06": -42.6}, {"member": "filling adjacent cation planes in turn, normal to the polar phase's b axis", "note": "No value, as the polar phase relaxed to a structure nearer to the tetragonal phase."}, {"member": "filling adjacent cation planes in turn, normal to the polar phase's c axis", "note": "No value, as the polar phase relaxed to a structure nearer to the tetragonal phase."}]}, {"quantity": "the tetragonal (P4₂/nmc) phase's energy over the polar phase's, in meV per formula unit", "methods_and_checks": ["DFT, from structures that the learned potential PET-MAD proposed. Each semilocal functional has its own relaxations, and any other method is a single point on those of r²SCAN+rVV10. The nearest checks against measurements follow, for r²SCAN+rVV10. The tetragonal phase's energy over the monoclinic's at 0 K, against the heats of that change in hot HfO2 and ZrO2: 28% too high on 2 values (mark 30%); the change is 98% off. This missed our marks. Whether the dopants with which one lab found a high remanent polarisation (Y, La, Sr, Ba, Nd, Sm and Er) favour polar over monoclinic HfO2, at 6.25%, more than those with a low one (Al, Ga, In, Mg, Co and Ni): 42 of 42 pairs go the right way. This met our marks. The order within either group wasn't tested. Which way HfO2's phases move with more Y, Sr, Ba, Mg or Ce, against experiment: 5 of 6 go the right way. This met our marks. The wrong one is Mg's."], "members": [{"member": "in quasi-random arrangement 1", "note": "No value, as the polar phase relaxed to a structure nearer to the tetragonal phase."}, {"member": "in quasi-random arrangement 2", "note": "No value, as the polar phase relaxed to a structure nearer to the tetragonal phase."}, {"member": "in quasi-random arrangement 3", "note": "No value, as the polar phase relaxed to a structure nearer to the tetragonal phase."}, {"member": "clustered on neighbouring sites", "r²SCAN+rVV10": -6.9, "r²SCAN": -2.9, "PBEsol": -2.3, "LDA": -15.0, "HSE06": -1.7}, {"member": "filling adjacent cation planes in turn, normal to the polar phase's a axis", "r²SCAN+rVV10": 9.0, "r²SCAN": 11.1, "PBEsol": 8.5, "LDA": -1.5, "HSE06": 11.4}, {"member": "filling adjacent cation planes in turn, normal to the polar phase's b axis", "note": "No value, as the polar phase relaxed to a structure nearer to the tetragonal phase."}, {"member": "filling adjacent cation planes in turn, normal to the polar phase's c axis", "note": "No value, as the polar phase relaxed to a structure nearer to the tetragonal phase."}], "agreement": {"margin": 2.0, "all methods": {"on_each_member's_sign": {"agree": 0, "disagree": 0, "too_close_to_tell": 2}, "on_each_pair's_order": {"agree": 1, "disagree": 0}}, "r²SCAN against r²SCAN+rVV10": {"on_each_member's_sign": {"agree": 2, "disagree": 0}, "on_each_pair's_order": {"agree": 1, "disagree": 0}, "mean_difference": 3.05, "mean_absolute_difference_as_percent_of_the_mean_size": 38.4, "mean_absolute_difference_in_changes_between_members_as_percent_of_their_mean_size": 11.9}, "PBEsol against r²SCAN+rVV10": {"on_each_member's_sign": {"agree": 2, "disagree": 0}, "on_each_pair's_order": {"agree": 1, "disagree": 0}, "mean_difference": 2.05, "mean_absolute_difference_as_percent_of_the_mean_size": 32.1, "mean_absolute_difference_in_changes_between_members_as_percent_of_their_mean_size": 32.1}, "LDA against r²SCAN+rVV10": {"on_each_member's_sign": {"agree": 1, "disagree": 0, "too_close_to_tell": 1}, "on_each_pair's_order": {"agree": 1, "disagree": 0}, "mean_difference": -9.3, "mean_absolute_difference_as_percent_of_the_mean_size": 117.0, "mean_absolute_difference_in_changes_between_members_as_percent_of_their_mean_size": 15.1}, "HSE06 against r²SCAN+rVV10": {"on_each_member's_sign": {"agree": 1, "disagree": 0, "too_close_to_tell": 1}, "on_each_pair's_order": {"agree": 1, "disagree": 0}, "mean_difference": 3.8, "mean_absolute_difference_as_percent_of_the_mean_size": 47.8, "mean_absolute_difference_in_changes_between_members_as_percent_of_their_mean_size": 17.6}}}, {"quantity": "the polar phase's gap, in eV", "methods_and_checks": ["DFT, from structures that the learned potential PET-MAD proposed. Each semilocal functional has its own relaxations, and any other method is a single point on those of r²SCAN+rVV10. The gap counts a defect's level. The nearest checks against measurements follow. The HSE06 gap, against a film of Hf0.5Zr0.5O2: 6% too high on 1 value (mark 10%). This met our marks."], "members": [{"member": "in quasi-random arrangement 1", "note": "No value, as the polar phase relaxed to a structure nearer to the tetragonal phase."}, {"member": "in quasi-random arrangement 2", "note": "No value, as the polar phase relaxed to a structure nearer to the tetragonal phase."}, {"member": "in quasi-random arrangement 3", "note": "No value, as the polar phase relaxed to a structure nearer to the tetragonal phase."}, {"member": "clustered on neighbouring sites", "r²SCAN+rVV10": 4.19, "r²SCAN": 4.19, "PBEsol": 3.56, "LDA": 3.62, "HSE06": 5.33}, {"member": "filling adjacent cation planes in turn, normal to the polar phase's a axis", "r²SCAN+rVV10": 3.95, "r²SCAN": 3.95, "PBEsol": 3.31, "LDA": 3.36, "HSE06": 5.1}, {"member": "filling adjacent cation planes in turn, normal to the polar phase's b axis", "note": "No value, as the polar phase relaxed to a structure nearer to the tetragonal phase."}, {"member": "filling adjacent cation planes in turn, normal to the polar phase's c axis", "note": "No value, as the polar phase relaxed to a structure nearer to the tetragonal phase."}], "agreement": {"margin": 0.03, "all methods": {"on_each_member's_sign": {"agree": 2, "disagree": 0}, "on_each_pair's_order": {"agree": 1, "disagree": 0}}, "r²SCAN against r²SCAN+rVV10": {"on_each_member's_sign": {"agree": 2, "disagree": 0}, "on_each_pair's_order": {"agree": 1, "disagree": 0}, "mean_difference": 0.0, "mean_absolute_difference_as_percent_of_the_mean_size": 0.0, "mean_absolute_difference_in_changes_between_members_as_percent_of_their_mean_size": 0.0}, "PBEsol against r²SCAN+rVV10": {"on_each_member's_sign": {"agree": 2, "disagree": 0}, "on_each_pair's_order": {"agree": 1, "disagree": 0}, "mean_difference": -0.635, "mean_absolute_difference_as_percent_of_the_mean_size": 15.6, "mean_absolute_difference_in_changes_between_members_as_percent_of_their_mean_size": 4.2}, "LDA against r²SCAN+rVV10": {"on_each_member's_sign": {"agree": 2, "disagree": 0}, "on_each_pair's_order": {"agree": 1, "disagree": 0}, "mean_difference": -0.58, "mean_absolute_difference_as_percent_of_the_mean_size": 14.3, "mean_absolute_difference_in_changes_between_members_as_percent_of_their_mean_size": 8.3}, "HSE06 against r²SCAN+rVV10": {"on_each_member's_sign": {"agree": 2, "disagree": 0}, "on_each_pair's_order": {"agree": 1, "disagree": 0}, "mean_difference": 1.14, "mean_absolute_difference_as_percent_of_the_mean_size": 28.1, "mean_absolute_difference_in_changes_between_members_as_percent_of_their_mean_size": 4.2}}}, {"quantity": "the barrier to uniform reversal by the tetragonal structure, in meV per formula unit", "methods_and_checks": ["DFT, from structures that the learned potential PET-MAD proposed. Each semilocal functional has its own relaxations, and any other method is a single point on those of r²SCAN+rVV10. A barrier is its top over the starting state, so it leaves out the larger climb from any lower structure on the way. Barriers have no measured values. The nearest checks against measurements follow, for r²SCAN+rVV10. The steepest slope of a uniform reversal's energy against its polarisation, on the route where it's least, against the coercive fields along c of (111) HfO2 films with Ce, Y or Zr: 7.7 times as large on 5 values (mark 50%). This missed our marks. Films switch by nuclei and moving walls."], "members": [{"member": "in quasi-random arrangement 1", "note": "No value, as the polar phase relaxed to a structure nearer to the tetragonal phase."}, {"member": "in quasi-random arrangement 2", "note": "No value, as the polar phase relaxed to a structure nearer to the tetragonal phase."}, {"member": "in quasi-random arrangement 3", "note": "No value, as the polar phase relaxed to a structure nearer to the tetragonal phase."}, {"member": "clustered on neighbouring sites", "r²SCAN+rVV10": 24.5, "r²SCAN": 24.1, "PBEsol": 27.8, "LDA": 25.1, "HSE06": 25.6}, {"member": "filling adjacent cation planes in turn, normal to the polar phase's a axis", "r²SCAN+rVV10": 47.1, "r²SCAN": 46.3, "PBEsol": 40.9, "LDA": 34.2, "HSE06": 47.7}, {"member": "filling adjacent cation planes in turn, normal to the polar phase's b axis", "note": "No value, as the polar phase relaxed to a structure nearer to the tetragonal phase."}, {"member": "filling adjacent cation planes in turn, normal to the polar phase's c axis", "note": "No value, as the polar phase relaxed to a structure nearer to the tetragonal phase."}], "agreement": {"margin": 2.0, "all methods": {"on_each_member's_sign": {"agree": 2, "disagree": 0}, "on_each_pair's_order": {"agree": 1, "disagree": 0}}, "r²SCAN against r²SCAN+rVV10": {"on_each_member's_sign": {"agree": 2, "disagree": 0}, "on_each_pair's_order": {"agree": 1, "disagree": 0}, "mean_difference": -0.6, "mean_absolute_difference_as_percent_of_the_mean_size": 1.7, "mean_absolute_difference_in_changes_between_members_as_percent_of_their_mean_size": 1.8}, "PBEsol against r²SCAN+rVV10": {"on_each_member's_sign": {"agree": 2, "disagree": 0}, "on_each_pair's_order": {"agree": 1, "disagree": 0}, "mean_difference": -1.45, "mean_absolute_difference_as_percent_of_the_mean_size": 13.3, "mean_absolute_difference_in_changes_between_members_as_percent_of_their_mean_size": 42.0}, "LDA against r²SCAN+rVV10": {"on_each_member's_sign": {"agree": 2, "disagree": 0}, "on_each_pair's_order": {"agree": 1, "disagree": 0}, "mean_difference": -6.15, "mean_absolute_difference_as_percent_of_the_mean_size": 18.9, "mean_absolute_difference_in_changes_between_members_as_percent_of_their_mean_size": 59.7}, "HSE06 against r²SCAN+rVV10": {"on_each_member's_sign": {"agree": 2, "disagree": 0}, "on_each_pair's_order": {"agree": 1, "disagree": 0}, "mean_difference": 0.85, "mean_absolute_difference_as_percent_of_the_mean_size": 2.4, "mean_absolute_difference_in_changes_between_members_as_percent_of_their_mean_size": 2.2}}}, {"quantity": "the barrier to uniform reversal across the cation planes, in meV per formula unit", "methods_and_checks": ["DFT, from structures that the learned potential PET-MAD proposed. Each semilocal functional has its own relaxations, and any other method is a single point on those of r²SCAN+rVV10. A barrier is its top over the starting state, so it leaves out the larger climb from any lower structure on the way. Barriers have no measured values. The nearest checks against measurements follow, for r²SCAN+rVV10. The steepest slope of a uniform reversal's energy against its polarisation, on the route where it's least, against the coercive fields along c of (111) HfO2 films with Ce, Y or Zr: 7.7 times as large on 5 values (mark 50%). This missed our marks. Films switch by nuclei and moving walls."], "members": [{"member": "in quasi-random arrangement 1", "note": "No value, as the polar phase relaxed to a structure nearer to the tetragonal phase."}, {"member": "in quasi-random arrangement 2", "note": "No value, as the polar phase relaxed to a structure nearer to the tetragonal phase."}, {"member": "in quasi-random arrangement 3", "note": "No value, as the polar phase relaxed to a structure nearer to the tetragonal phase."}, {"member": "clustered on neighbouring sites", "r²SCAN+rVV10": 170.4, "r²SCAN": 186.9, "PBEsol": 166.4, "LDA": 157.1, "HSE06": 208.6}, {"member": "filling adjacent cation planes in turn, normal to the polar phase's a axis", "r²SCAN+rVV10": 167.3, "r²SCAN": 185.1, "PBEsol": 161.6, "LDA": 154.2, "HSE06": 209.0}, {"member": "filling adjacent cation planes in turn, normal to the polar phase's b axis", "note": "No value, as the polar phase relaxed to a structure nearer to the tetragonal phase."}, {"member": "filling adjacent cation planes in turn, normal to the polar phase's c axis", "note": "No value, as the polar phase relaxed to a structure nearer to the tetragonal phase."}], "agreement": {"margin": 2.0, "all methods": {"on_each_member's_sign": {"agree": 2, "disagree": 0}, "on_each_pair's_order": {"agree": 0, "disagree": 0, "too_close_to_tell": 1}}, "r²SCAN against r²SCAN+rVV10": {"on_each_member's_sign": {"agree": 2, "disagree": 0}, "on_each_pair's_order": {"agree": 0, "disagree": 0, "too_close_to_tell": 1}, "mean_difference": 17.1, "mean_absolute_difference_as_percent_of_the_mean_size": 10.2, "mean_absolute_difference_in_changes_between_members_as_percent_of_their_mean_size": 41.9}, "PBEsol against r²SCAN+rVV10": {"on_each_member's_sign": {"agree": 2, "disagree": 0}, "on_each_pair's_order": {"agree": 1, "disagree": 0}, "mean_difference": -4.85, "mean_absolute_difference_as_percent_of_the_mean_size": 2.9, "mean_absolute_difference_in_changes_between_members_as_percent_of_their_mean_size": 54.8}, "LDA against r²SCAN+rVV10": {"on_each_member's_sign": {"agree": 2, "disagree": 0}, "on_each_pair's_order": {"agree": 1, "disagree": 0}, "mean_difference": -13.2, "mean_absolute_difference_as_percent_of_the_mean_size": 7.8, "mean_absolute_difference_in_changes_between_members_as_percent_of_their_mean_size": 6.5}, "HSE06 against r²SCAN+rVV10": {"on_each_member's_sign": {"agree": 2, "disagree": 0}, "on_each_pair's_order": {"agree": 0, "disagree": 0, "too_close_to_tell": 1}, "mean_difference": 39.9, "mean_absolute_difference_as_percent_of_the_mean_size": 23.7, "mean_absolute_difference_in_changes_between_members_as_percent_of_their_mean_size": 112.9}}}, {"quantity": "the barrier on the lowest free path found, in meV per formula unit", "methods_and_checks": ["DFT, from structures that the learned potential PET-MAD proposed. Each semilocal functional has its own relaxations, and any other method is a single point on those of r²SCAN+rVV10. A barrier is its top over the starting state, so it leaves out the larger climb from any lower structure on the way. On a free path the rows of atoms needn't reverse in step, so its barrier depends on the cell's size. The main method is r²SCAN+rVV10. The other methods have only the saddle that is highest in the main one. Barriers have no measured values. The nearest checks against measurements follow, for r²SCAN+rVV10. The steepest slope of a uniform reversal's energy against its polarisation, on the route where it's least, against the coercive fields along c of (111) HfO2 films with Ce, Y or Zr: 7.7 times as large on 5 values (mark 50%). This missed our marks. Films switch by nuclei and moving walls."], "members": [{"member": "in quasi-random arrangement 1", "note": "No value, as the polar phase relaxed to a structure nearer to the tetragonal phase."}, {"member": "in quasi-random arrangement 2", "note": "No value, as the polar phase relaxed to a structure nearer to the tetragonal phase."}, {"member": "in quasi-random arrangement 3", "note": "No value, as the polar phase relaxed to a structure nearer to the tetragonal phase."}, {"member": "clustered on neighbouring sites", "note": "Its own record lists a doubt. The structure found as the free path's top lies no higher than an end of its path in LDA (4.3 meV per formula unit), so it's no top there, and isn't given as a barrier.", "r²SCAN+rVV10": 5.1, "r²SCAN": 5.4, "PBEsol": 7.7, "HSE06": 5.3}, {"member": "filling adjacent cation planes in turn, normal to the polar phase's a axis", "r²SCAN+rVV10": 14.6, "r²SCAN": 15.6, "PBEsol": 13.7, "LDA": 10.6, "HSE06": 16.6}, {"member": "filling adjacent cation planes in turn, normal to the polar phase's b axis", "note": "No value, as the polar phase relaxed to a structure nearer to the tetragonal phase."}, {"member": "filling adjacent cation planes in turn, normal to the polar phase's c axis", "note": "No value, as the polar phase relaxed to a structure nearer to the tetragonal phase."}], "agreement": {"margin": 2.0, "all methods": {"on_each_member's_sign": {"agree": 2, "disagree": 0}, "on_each_pair's_order": {"agree": 1, "disagree": 0}}, "r²SCAN against r²SCAN+rVV10": {"on_each_member's_sign": {"agree": 2, "disagree": 0}, "on_each_pair's_order": {"agree": 1, "disagree": 0}, "mean_difference": 0.65, "mean_absolute_difference_in_changes_between_members_as_percent_of_their_mean_size": 7.4}, "PBEsol against r²SCAN+rVV10": {"on_each_member's_sign": {"agree": 2, "disagree": 0}, "on_each_pair's_order": {"agree": 1, "disagree": 0}, "mean_difference": 0.85, "mean_absolute_difference_as_percent_of_the_mean_size": 17.8, "mean_absolute_difference_in_changes_between_members_as_percent_of_their_mean_size": 36.8}, "HSE06 against r²SCAN+rVV10": {"on_each_member's_sign": {"agree": 2, "disagree": 0}, "on_each_pair's_order": {"agree": 1, "disagree": 0}, "mean_difference": 1.1, "mean_absolute_difference_as_percent_of_the_mean_size": 11.2, "mean_absolute_difference_in_changes_between_members_as_percent_of_their_mean_size": 18.9}}}, {"quantity": "the polarisation that reverses by the tetragonal structure, in μC/cm²", "methods_and_checks": ["DFT, from structures that the learned potential PET-MAD proposed. Each semilocal functional has its own relaxations, and any other method is a single point on those of r²SCAN+rVV10. The nearest checks against measurements follow, for r²SCAN+rVV10. The polarisation by the tetragonal route, against spontaneous ones inferred from Y-doped HfO2 films: 12% off on 3 values (mark 20%). This met our marks. That polarisation, against √3 times the remanent one of (111) HfO2 films with Ce, Y or Zr: 2.1 times as large on 5 values (mark 20%); the changes are 46% off; 2 of 2 go the right way. This missed our marks. A remanent value counts only the part of a film that is polar and switches."], "members": [{"member": "in quasi-random arrangement 1", "note": "No value, as the polar phase relaxed to a structure nearer to the tetragonal phase."}, {"member": "in quasi-random arrangement 2", "note": "No value, as the polar phase relaxed to a structure nearer to the tetragonal phase."}, {"member": "in quasi-random arrangement 3", "note": "No value, as the polar phase relaxed to a structure nearer to the tetragonal phase."}, {"member": "clustered on neighbouring sites", "r²SCAN+rVV10": 36.8, "r²SCAN": 34.5, "PBEsol": 38.2, "LDA": 40.6}, {"member": "filling adjacent cation planes in turn, normal to the polar phase's a axis", "r²SCAN+rVV10": 37.3, "r²SCAN": 35.0, "PBEsol": 38.4, "LDA": 40.5}, {"member": "filling adjacent cation planes in turn, normal to the polar phase's b axis", "note": "No value, as the polar phase relaxed to a structure nearer to the tetragonal phase."}, {"member": "filling adjacent cation planes in turn, normal to the polar phase's c axis", "note": "No value, as the polar phase relaxed to a structure nearer to the tetragonal phase."}], "agreement": {"margin": 0.3, "all methods": {"on_each_member's_sign": {"agree": 2, "disagree": 0}, "on_each_pair's_order": {"agree": 0, "disagree": 0, "too_close_to_tell": 1}}, "r²SCAN against r²SCAN+rVV10": {"on_each_member's_sign": {"agree": 2, "disagree": 0}, "on_each_pair's_order": {"agree": 1, "disagree": 0}, "mean_difference": -2.3, "mean_absolute_difference_as_percent_of_the_mean_size": 6.2, "mean_absolute_difference_in_changes_between_members_as_percent_of_their_mean_size": 0.0}, "PBEsol against r²SCAN+rVV10": {"on_each_member's_sign": {"agree": 2, "disagree": 0}, "on_each_pair's_order": {"agree": 0, "disagree": 0, "too_close_to_tell": 1}, "mean_difference": 1.25, "mean_absolute_difference_as_percent_of_the_mean_size": 3.4, "mean_absolute_difference_in_changes_between_members_as_percent_of_their_mean_size": 60.0}, "LDA against r²SCAN+rVV10": {"on_each_member's_sign": {"agree": 2, "disagree": 0}, "on_each_pair's_order": {"agree": 0, "disagree": 0, "too_close_to_tell": 1}, "mean_difference": 3.5, "mean_absolute_difference_as_percent_of_the_mean_size": 9.4, "mean_absolute_difference_in_changes_between_members_as_percent_of_their_mean_size": 120.0}}}, {"quantity": "the polarisation that reverses across the cation planes, in μC/cm²", "methods_and_checks": ["DFT, from structures that the learned potential PET-MAD proposed. Each semilocal functional has its own relaxations, and any other method is a single point on those of r²SCAN+rVV10. The nearest checks against measurements follow, for r²SCAN+rVV10. The polarisation by the tetragonal route, against spontaneous ones inferred from Y-doped HfO2 films: 12% off on 3 values (mark 20%). This met our marks. That polarisation, against √3 times the remanent one of (111) HfO2 films with Ce, Y or Zr: 2.1 times as large on 5 values (mark 20%); the changes are 46% off; 2 of 2 go the right way. This missed our marks. A remanent value counts only the part of a film that is polar and switches."], "members": [{"member": "in quasi-random arrangement 1", "note": "No value, as the polar phase relaxed to a structure nearer to the tetragonal phase."}, {"member": "in quasi-random arrangement 2", "note": "No value, as the polar phase relaxed to a structure nearer to the tetragonal phase."}, {"member": "in quasi-random arrangement 3", "note": "No value, as the polar phase relaxed to a structure nearer to the tetragonal phase."}, {"member": "clustered on neighbouring sites", "r²SCAN+rVV10": 83.8, "r²SCAN": 85.4, "PBEsol": 82.8, "LDA": 82.5}, {"member": "filling adjacent cation planes in turn, normal to the polar phase's a axis", "r²SCAN+rVV10": 84.2, "r²SCAN": 85.8, "PBEsol": 83.5, "LDA": 83.4}, {"member": "filling adjacent cation planes in turn, normal to the polar phase's b axis", "note": "No value, as the polar phase relaxed to a structure nearer to the tetragonal phase."}, {"member": "filling adjacent cation planes in turn, normal to the polar phase's c axis", "note": "No value, as the polar phase relaxed to a structure nearer to the tetragonal phase."}], "agreement": {"margin": 0.3, "all methods": {"on_each_member's_sign": {"agree": 2, "disagree": 0}, "on_each_pair's_order": {"agree": 1, "disagree": 0}}, "r²SCAN against r²SCAN+rVV10": {"on_each_member's_sign": {"agree": 2, "disagree": 0}, "on_each_pair's_order": {"agree": 1, "disagree": 0}, "mean_difference": 1.6, "mean_absolute_difference_as_percent_of_the_mean_size": 1.9, "mean_absolute_difference_in_changes_between_members_as_percent_of_their_mean_size": 0.0}, "PBEsol against r²SCAN+rVV10": {"on_each_member's_sign": {"agree": 2, "disagree": 0}, "on_each_pair's_order": {"agree": 1, "disagree": 0}, "mean_difference": -0.85, "mean_absolute_difference_as_percent_of_the_mean_size": 1.0, "mean_absolute_difference_in_changes_between_members_as_percent_of_their_mean_size": 75.0}, "LDA against r²SCAN+rVV10": {"on_each_member's_sign": {"agree": 2, "disagree": 0}, "on_each_pair's_order": {"agree": 1, "disagree": 0}, "mean_difference": -1.05, "mean_absolute_difference_as_percent_of_the_mean_size": 1.2, "mean_absolute_difference_in_changes_between_members_as_percent_of_their_mean_size": 125.0}}}]}